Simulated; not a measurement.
{"formula": "Sr2CuRuO6", "space_group": "Cm", "property": "relaxed structure and formation energy", "method": {"name": "r²SCAN", "program": "dft", "known_error": "On oxides and halides in our tests, it missed measured formation enthalpies by 0.07 eV per atom and volumes by 1% on average. Its competing phases and elements may have used any of our builds. Put on one zero, their energies agreed within 0.13 meV per atom in nine of ten, but about one magnetic run in fifty ended in another state."}, "notes": ["A learned potential took the relaxation's first steps, and DFT finished it. No distortion of lower symmetry was looked for, except any that an order of spins or orbitals brings, so the crystal may be unstable against one.", "The hull is built from a list of measured and predicted phases of these elements, in the same method. Most of those were relaxed by a learned potential and then loosely by DFT, which in a few left the potential's cell as it was.", "In our tests the cohesive energies of 22 transition metals missed by 0.4 eV per atom on average, and a compound carries its elements' errors in proportion.", "A label such as Sr1 counts that element's sites, in the structure's order.", "The formation energy is relative to fcc Sr (ferromagnetic in r²SCAN, unlike the real metal; the moments lower that metal by about 8 meV per Sr atom), fcc Cu, hcp Ru and O₂ molecules.", "Our list of phases has no other structure of this formula, so none was compared.", "r²SCAN binds monovalent Cu in oxides too weakly against divalent Cu and the metal, by about 0.1 eV for each Cu atom in our test against measurement. So it makes Cu₂O unstable against CuO and Cu, though the real one is stable.", "Its gap is called direct or indirect in the zone of the magnetic cell, which is twice as large as the crystal's primitive cell and folds its bands.", "The calculation leaves out spin–orbit coupling, which is strong on Ru, and can change or remove the moments, and with them the order and any gap.", "r²SCAN can choose the wrong magnetic order, or give one to a crystal that really has none."], "caution": "Some of these results are doubtful; see the notes after them.", "values": {"formation_energy_eV_per_atom": -1.896, "energy_above_hull_meV_per_atom": 31, "cohesive_energy_eV_per_atom": 4.98, "band_gap_eV": 0.33, "gap_is_direct": false, "least_direct_gap_eV": 0.37, "density_g_per_cm3": 6.08, "volume_Å3_per_atom": 11.9, "magnetic_order": "antiferromagnetic", "kind_of_order_is_decided_in_this_method": false, "net_moment_μB_per_formula_unit": 0.0, "dimensions_of_bonding": 3, "is_polar": true, "nearest_neighbours_Å": {"Ru–O": 1.89, "Cu–O": 1.92, "Sr–O": 2.48}, "neighbours": {"Sr1 and Sr2": "11 O at 2.48 to 2.98 Å [1 more O at 3.09 to 3.11 Å]", "Cu": "6 O at 1.92 to 2.04 Å [CuO₆ octahedron, angles 86 to 94°]", "Ru": "6 O at 1.89 to 2.01 Å [RuO₆ octahedron, angles 86 to 93°]", "O1 and O2": "1 Ru at 1.89 to 2.01 Å, 1 Cu at 1.92 to 2.03 Å (Ru–O–Cu 159 to 164°) and 3 Sr at 2.48 to 2.77 Å", "O3": "1 Ru at 1.92 Å, 1 Cu at 2.04 Å (Ru–O–Cu 172°) and 4 Sr at 2.62 to 2.89 Å", "O4": "1 Ru at 1.96 Å, 1 Cu at 1.98 Å (Ru–O–Cu 161°) and 4 Sr (2 at 2.54 to 2.57 and 2 at 2.96 to 2.98 Å)"}, "shortest_distances_of_other_pairs_Å": {"Sr–Ru": 3.34, "Sr–Cu": 3.35, "Cu–Ru": 3.86, "Sr–Sr": 3.86}, "lowest_mixture_of_other_formulas": [{"formula": "Sr5Ru4O15", "space_group": "P-3c1", "share_of_atoms": 0.4, "formation_energy_eV_per_atom": -2.084, "structure_is_by_analogy": true}, {"formula": "SrCu2O4", "space_group": "I4_1/a", "share_of_atoms": 0.35, "formation_energy_eV_per_atom": -1.467, "structure_is_by_analogy": true}, {"formula": "Sr4Ru2O9", "space_group": "P321", "share_of_atoms": 0.25, "formation_energy_eV_per_atom": -2.319, "structure_is_from": "the Materials Project"}], "energy_above_that_mixture_meV_per_atom": 31}, "structure": {"cell": {"a": 9.551, "b": 5.498, "c": 5.587, "beta": 125.78}, "sites": [["Sr", "2a", 0, 0, 0], ["Sr", "2a", 0.4987, 0, 0.5022], ["Cu", "2a", 0.7463, 0, 0.2571], ["Ru", "2a", 0.2442, 0, 0.7478], ["O", "2a", 0.0039, 0, 0.4482], ["O", "2a", 0.5001, 0, 0.0572], ["O", "4b", 0.2272, 0.2473, 0.9711], ["O", "4b", 0.2867, 0.2447, 0.5409]], "relaxed_in": "r²SCAN", "before_relaxation": {"source": "a calculated one from the Open Quantum Materials Database", "space_group": "R-3", "cell": {"a": 5.592, "c": 13.442}, "sites": [["Sr", "6c", 0, 0, 0.2498], ["Cu", "3a", 0, 0, 0], ["Ru", "3b", 0, 0, 0.5], ["O", "18f", 0.0065, 0.4583, 0.249]]}}, "notes_on_the_results": {"notes": ["The crystal's relaxation began in space group R-3 with 10 atoms in the primitive cell, and didn't keep that symmetry.", "Through its 11 O, each Sr shares faces with 4 Sr, 3 Cu and 3 Ru, edges with 2 Sr, 1 Cu and 1 Ru, and corners with 10 Sr. Through its 6 O, Cu shares faces with 6 Sr, edges with 2 Sr, and corners with 6 Ru. Through its 6 O, Ru shares faces with 6 Sr, edges with 2 Sr, and corners with 6 Cu.", "The magnetic order is undecided, since the states that were compared may fill their orbitals differently.", "Against the structure on which the magnetic orders were first compared, the lowest one's relaxation strains the crystal by up to 1.1% and shifts atoms by up to 0.21 Å.", "Without a U, the gap in r²SCAN of a compound with moments on an open d shell can be several times too narrow."]}, "run_times": {"relaxation_and_ground_state": ["The learned potential PET-MAD, first guess at the structure, which DFT may not use (10 atoms): 10 s on 4 vCPUs (Intel Xeon).", "r²SCAN single point, 4 runs (10 atoms): from 7 s (6×6×6 k-mesh, light settings) to 13 s (6×6×6 k-mesh, spin-polarised, light settings) on 4 vCPUs (AMD EPYC), summing to 37 s.", "r²SCAN single point, 10 runs (spin-polarised): from 8 s (20 atoms, 108 k-points, light settings) to 58 s (20 atoms, 405 k-points) on 16 vCPUs (AMD EPYC), summing to 3.3 min.", "r²SCAN relaxation, 5 runs (spin-polarised): from 14 s (10 atoms, 7×7×7 k-mesh, 6 steps) to 2.7 min (20 atoms, 168 k-points, 14 steps) on 16 vCPUs (AMD EPYC), summing to 6.5 min.", "r²SCAN single point with band energies, 3 runs (20 atoms, 168 k-points, spin-polarised): from 38 s (bands at 30 k-points) to 1.7 min (bands at 285 k-points) on 16 vCPUs (AMD EPYC), summing to 3.5 min.", "Together these used 3.6 vCPU-hours."]}}